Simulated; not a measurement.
{"material": "amorphous Zr₇₂Zn₂₈ oxide", "nominal_atomic_percent": {"O": 63.24, "Zn": 10.29, "Zr": 26.47}, "how_its_cells_were_made": "The learned potential PET-MAD-S 1.6 cooled 6 melts of about 98 atoms (starting temperature 3300 to 3900 K) at 73 to 250 K/ps, with its pressure corrected to DFT's, to 45% of their starting temperature, and then to 300 K in a few ps. VASP, in r²SCAN+rVV10 without spin, then relaxed each glass's atoms and volume at 0 K. Springs kept the hot anions from pairing. So fast a quench leaves more disorder than a real glass has, and the composition may really crystallise or unmix.", "cell": "Number 5 of 6. One cell's values scatter about the glass's.", "atoms_in_the_cell": {"O": 62, "Zn": 10, "Zr": 26}, "structure": {"method": "A learned potential's quench, last relaxed in r²SCAN+rVV10 by our DFT code.", "cubic_cell_side_angstrom": 10.549, "positions_angstrom": {"O": [[6.67, 9.44, 0.62], [5.03, 6.3, 7.39], [2.8, 7.75, 5.95], [9.42, 9.21, 0.97], [0.66, 6.88, 0.2], [9.07, 4.07, 3.37], [7.77, 9.52, 3.59], [3.52, 4.71, 4.93], [0.04, 6.72, 7.98], [8.73, 5.64, 8.96], [3.3, 3.64, 9.59], [6.4, 6.76, 1.67], [5.22, 9.25, 8.08], [0.93, 4.19, 4.71], [8.76, 9.43, 8.81], [9.39, 1.81, 5.38], [9.04, 2.66, 8.41], [8.91, 1.48, 2.88], [6.92, 7.28, 8.95], [3.05, 1.18, 7.27], [0.51, 4.39, 9.99], [3.26, 10.06, 10.01], [1.77, 8.86, 1.98], [7.85, 7.65, 6.44], [6.7, 4.29, 8.5], [4.13, 7.99, 0.46], [4.16, 1.72, 4.88], [0.84, 3.73, 2.05], [3.11, 5.33, 1.33], [1.76, 4.71, 7.42], [6.14, 4.36, 2.84], [8.69, 6.82, 0.71], [5.15, 1.75, 8.89], [1.67, 1.78, 4.71], [5.54, 7.63, 4.33], [3.64, 3.25, 2.88], [0.61, 2.52, 7.11], [0.23, 7.35, 5.38], [1.05, 1.42, 9.66], [6.27, 5.23, 5.42], [0.61, 6.19, 2.96], [4.57, 10.4, 2.56], [7.94, 1.62, 0.35], [6.38, 1.92, 3.3], [2.75, 7.18, 8.85], [8.58, 4.3, 0.77], [0.77, 8.91, 9.2], [6.25, 3.46, 0.4], [8.58, 10.15, 6.1], [9.07, 4.97, 6.38], [7.26, 0.8, 7.9], [4.42, 3.33, 6.77], [3.53, 1.8, 0.88], [6.64, 2.33, 5.8], [5.08, 5.62, 10.08], [3.2, 6.81, 3.48], [0.62, 9.95, 6.81], [0.01, 9.45, 3.88], [6.02, 10.29, 5.68], [2.85, 9.86, 4.35], [8.54, 6.92, 3.72], [1.12, 1.2, 2.29]], "Zn": [[0.13, 10.13, 2.04], [2.07, 0.2, 5.87], [8.29, 10.4, 10.45], [2.2, 5.29, 9.34], [4.46, 6.77, 1.88], [4.71, 4.39, 8.35], [4.81, 9.94, 0.73], [6.75, 6.07, 3.61], [4.99, 9.49, 4.2], [0.9, 2.48, 0.59]], "Zr": [[7.73, 8.36, 1.88], [9.1, 8.58, 4.93], [4.35, 6.54, 5.46], [9.62, 7.66, 9.55], [7.63, 2.93, 2.02], [9.87, 5.49, 4.58], [2.39, 3.18, 6.21], [10.3, 5.36, 1.17], [7.64, 0.92, 4.59], [1.7, 8.22, 3.95], [1.32, 8.04, 7.37], [10.54, 2.41, 3.7], [7.31, 5.81, 7.2], [4.29, 3.71, 0.87], [7.14, 9.29, 7.52], [5.17, 1.27, 6.85], [5.36, 3.39, 4.55], [2.99, 1.39, 9.4], [7.14, 5.54, 10.42], [9.77, 1.05, 7.26], [2.11, 8.41, 0.08], [10.3, 4.33, 8.04], [3.16, 1.17, 3.04], [7.13, 2.38, 9.22], [4.83, 7.53, 9.09], [2.33, 4.91, 3.19]]}}, "density": {"method": "The volume that VASP's r²SCAN+rVV10 gave after the learned potential's quench.", "known_error": "It was 4% from the measured density (root mean square) in 45 oxide glasses and dense films.", "g_per_cm3": 5.68}, "thermal_conductivity": {"method": "Calculated by the harmonic theory of Allen and Feldman, in r²SCAN+rVV10 without spin, by our plane-wave PAW DFT code. That relaxed the cell's atoms again at its volume, to 0.003 eV/Å, and found its force constants by perturbation theory, at 500 eV and Γ. They were interpolated to 4×4×4 wavevectors, with the long-ranged forces of the Born charges. A mode's diffusivity sums its couplings to the others by the heat flux, and we gave that sum's delta function a Gaussian's standard deviation of 1.1 meV, which is four spacings of the lower half of the modes. The modes have Bose–Einstein statistics, and the structure is frozen at every temperature. Anharmonicity, the long free paths of sound waves, any electrons' heat and a film's interfaces are left out.", "known_error": "It usually reads low, and it failed its check on films. For about 55 bulk oxide glasses at room temperature, it gave a median 0.8 of the measured value, and 0.65 to 1.1 for eight in ten. About a quarter of those were measured as diffusivities, which we multiplied by our own heat capacities. For 19 oxide and nitride films the median was 0.8 too, but that range was 0.5 to 1.6, and it predicted the changes between one laboratory's films no better than assuming none. In–Zn and In–Ga–Zn oxides read 0.45 to 0.75, and no oxide of Hf or Zr could be checked. Other temperatures are nearly unchecked, and the cold values can be much lower still, as Si₃N₄'s was at 100 K.", "at_300_k_w_per_m_k": 1.04, "along_x_y_and_z_at_300_k_w_per_m_k": [1.07, 0.99, 1.06], "by_temperature_w_per_m_k": {"100 K": 0.509, "150 K": 0.72, "200 K": 0.868, "250 K": 0.969, "300 K": 1.04, "400 K": 1.12, "500 K": 1.17, "600 K": 1.2}}, "dielectric_response": {"method": "Perturbation theory in r²SCAN+rVV10 by our DFT code, on a shifted 2×2×2 mesh, with the ions' part from the harmonic modes at Γ. One soft mode can dominate that part in a cell.", "known_error": "These weren't themselves checked against measurements. In 356 oxide cells both constants were a median 2% above those of a method in VASP, whose static constant erred by about 25% against measured oxides. That one was 1.6 to 1.8 times too high for five of nine films with much La or Zr, and only 0.4 to 0.6 of the four highest measured constants, those of Nb₂O₅, SrTa₂O₆, LaLuO₃ and a bismuth borate.", "electronic_dielectric_constant": 4.67, "static_dielectric_constant": 20.8, "mean_born_charges_e": {"O": -2.48, "Zn": 2.22, "Zr": 5.07}}, "notes_on_the_results": {"remarks": ["1 of the 6 melts showed Bragg peaks at first, and ended amorphous only when cooled again, faster."]}, "run_times": ["r²SCAN+rVV10 relaxation, perturbation theory with a field and Allen–Feldman sums in our DFT code (98 atoms): 516 s on 16 vCPUs (AMD EPYC)."]}